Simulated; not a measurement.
{"formula": "Ag2CdGeTeSe3", "space_group": "Cm", "property": "point defect", "of": {"defect": "Cd vacancy"}, "method": {"name": "HSE06 supercell at one k-point, with the atoms held where r²SCAN+rVV10 left them after a search in PBEsol, and corrected for its size", "program": "VASP 6.6.1, with our DFT code for the band gap and the permittivities, and pydefect 0.10.1 for the correction", "known_error": "This sort of defect wasn't checked systematically, but donors' levels deeper than 0.1 eV were 0.3 eV from measured ones on average, and anion vacancies' 0.5 eV."}, "notes": ["Only the nearest neighbours are listed, so longer bonds may be left out.", "The remaining notes are on the crystal's structure and ground state.", "r²SCAN+rVV10 puts Cu's and Ag's filled d levels too high, so such a compound's gap is typically 0.6 to 1.1 eV too narrow, and can close."], "caution": "Some of these results are doubtful; see the notes after them.", "structure": {"cell": {"a": 8.529, "b": 8.358, "c": 7.38, "beta": 124.12}, "sites": [["Ag", "4b", 0, 0.2287, 0], ["Cd", "2a", 0.4705, 0, 0.4801], ["Ge", "2a", 0.9653, 0, 0.4816], ["Te", "2a", 0.3313, 0, 0.7476], ["Se", "2a", 0.8499, 0, 0.7087], ["Se", "4b", 0.3644, 0.2721, 0.2451]], "relaxed_in": "r²SCAN+rVV10", "starting_structure": "a calculated one from the Open Quantum Materials Database"}, "values": {"host_band_gap_eV": 0.7, "stable_charges": [0, -1, -2], "transition_levels": [{"charges": "0/-1", "above_valence_band_eV": null, "below_conduction_band_eV": null}, {"charges": "-1/-2", "above_valence_band_eV": null, "below_conduction_band_eV": null}]}, "ground_state": {"method": "r²SCAN+rVV10", "program": "our DFT code", "energy_above_hull_meV_per_atom": 40, "magnetic_order": "none"}, "notes_on_the_results": {"notes": ["Charges from +2 to −2 were calculated, in a supercell of 48 atoms whose images lie 11.2 Å apart. There, at one mean-value k-point, away from Γ, VASP relaxed 29 defect structures with PBEsol, and then, with r²SCAN+rVV10, the best at each charge that the defect held. A relaxation stops, often at its first step in the second functional, once it is predicted to gain under 4 meV more in the first or 8 meV in the second, and that gain is counted. One that runs out of steps may have up to 50 meV left. The size correction (after Kumagai and Oba) uses a static permittivity of 10.6 to 11.8 by axis, from our DFT code's perturbation theory with r²SCAN. That functional gives this crystal a direct gap of only 0.20 eV, so the permittivity is a rough one, from a coarse k-mesh that avoids the points of high symmetry.", "VASP then ran HSE06 on four of the defect's structures and on the perfect cell, with the atoms held. Those are the states that were stable in r²SCAN or might become so, and the hybrid hasn't tested any other charge. The valence-band top is the perfect cell's highest level, moved by r²SCAN's step from its k-point to the true top, and the gap of 0.7 eV is HSE06's by our DFT code. These values leave out spin–orbit coupling, which narrows the ground state's gap by 0.05 eV.", "A carrier is widely spread in the hybrid. In so small a cell its exchange with itself and the size correction then make its level too deep, so that isn't settled. In our tests such acceptors came out 0.15 to 0.35 eV deeper than measured.", "As the Fermi level rises through the gap, the defect's charge goes from 0 to −1, then −2. (0/−1) isn't settled, and came out 0.28 eV above the valence-band top and 0.42 eV below the conduction-band bottom. (−1/−2) isn't settled, and came out 0.44 eV above the valence-band top and 0.26 eV below the conduction-band bottom. No positive state was found to be stable in the gap (though the crossing (+1/0) lies only 0.02 eV inside the valence band).", "Counting from the valence-band top, the study from r²SCAN+rVV10's energies, in the same gap, has (0/−1) at 0.30 eV; (−1/−2) at 0.31 eV.", "At a charge of −2, its 3 nearest Se (at first 2.69 Å away) move about 0.2 Å inwards, and its nearest Te (at first 2.82 Å away) moves about 0.4 Å inwards. At a charge of −1, with one unpaired electron and 48% of the atoms' spin on two Te and three Se, its 3 nearest Se (at first 2.69 Å away) move about 0.2 Å inwards, and its nearest Te (at first 2.82 Å away) moves about 0.5 Å inwards. At a charge of 0, one Te atom nearby moves 1.1 Å towards the site, and then has 1 Se at 2.59 Å, 1 Ag at 2.75 Å and 1 Ge at 2.75 Å.", "At a charge of −1 a carrier has a wide orbital, which in so small a cell gains up to 0.10 eV too much by exchange with itself, so it may be bound that much less.", "At a charge of 0 at least one starting structure didn't settle, or rearranged the whole cell, and is left out. At a charge of 0 or above, the vacancy's holes can bond the anions around it in many ways. So further starting structures brought those anions together, or moved one towards the empty site. The most promising new structures, if any, were also relaxed in r²SCAN+rVV10, and count where it finds them clearly lower. A still lower one isn't ruled out. That near the conduction-band bottom, and at so high a charge, (−1/−2) may not lie in the gap at all, given the error of the correction for the cell's size."]}, "run_times": {"this_property": ["Our DFT code, r²SCAN single point, 2 runs (8 atoms): 15 s (45 k-points) and 33 s (180 k-points) on 4 vCPUs (Intel Xeon).", "Our DFT code, r²SCAN single point with band energies (8 atoms, 96 k-points, bands at 194 k-points): 19 s on 16 vCPUs (AMD EPYC).", "Our DFT code, r²SCAN single point with band energies, 3 runs (8 atoms): from 17 s (96 k-points, bands at 5 k-points) to 20 s (100 k-points, bands at 4 k-points) on 4 vCPUs, summing to 56 s.", "Our DFT code, HSE06 single point with band energies, 2 runs (8 atoms, 75 k-points): 2.3 min (bands at 1 k-point) and 3.0 min (bands at 5 k-points) on 16 vCPUs (AMD EPYC).", "Our DFT code, HSE06 single point (8 atoms, 75 k-points): 2.0 min on 16 vCPUs (AMD EPYC).", "Our DFT code, r²SCAN DFPT permittivity and Born charges with their ground state (8 atoms, 36 k-points): 2.0 min on 16 vCPUs (AMD EPYC).", "Our DFT code, r²SCAN DFPT Γ-point phonons with their ground state (8 atoms, 36 k-points): 11 min on 16 vCPUs (AMD EPYC).", "pydefect, finite-size charge corrections, 31 runs: 2 to 3 s each on 4 vCPUs (AMD EPYC), summing to 71 s.", "Its runs, timed or not, include those on the perfect crystal, and the semilocal search for the defect's structures."]}}